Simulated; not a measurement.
{"formula": "C38H30N2O2", "space_group": "P-1", "property": "electric field gradients and quadrupole couplings", "method": {"name": "r²SCAN+rVV10", "program": "dft", "known_error": "In our tests on 74 crystals, 83 quadrupole couplings of various elements lay typically 10% from the measured ones, and within 25% four times in five, though small ones can be far off."}, "notes": ["The gradients are for atoms at rest. Vzz is the tensor's principal value of largest size. A coupling is the size of eQVzz/h, for the isotope's tabulated quadrupole moment Q (Stone, IAEA, INDC(NDS)-0833, 2021). A site's number counts its element's sites in the structure's order.", "Our tests had no ²H, and no ¹⁴N in a molecule. Where water or a CH₃, NH₃ or NH₄ group turns, a measured coupling is an average, and can be far smaller.", "The remaining notes are on the crystal's structure and ground state.", "In a crystal of molecules, the gap in r²SCAN+rVV10 was typically 35 to 45% narrower than by G₀W₀ in our tests."], "caution": "Some of these results are doubtful; see the notes after them.", "values": {"sites": {"C1": {"Vzz_1e21_V_per_m2": 2.38, "asymmetry": 0.7}, "C2": {"Vzz_1e21_V_per_m2": 3.04, "asymmetry": 0.13}, "C3": {"Vzz_1e21_V_per_m2": 3.39, "asymmetry": 0.1}, "C4": {"Vzz_1e21_V_per_m2": 2.83, "asymmetry": 0.22}, "C5": {"Vzz_1e21_V_per_m2": 2.7, "asymmetry": 0.4}, "C6": {"Vzz_1e21_V_per_m2": 2.58, "asymmetry": 0.52}, "C7": {"Vzz_1e21_V_per_m2": 3.08, "asymmetry": 0.08}, "C8": {"Vzz_1e21_V_per_m2": 3.03, "asymmetry": 0.12}, "C9": {"Vzz_1e21_V_per_m2": 2.79, "asymmetry": 0.1}, "C10": {"Vzz_1e21_V_per_m2": 2.85, "asymmetry": 0.13}, "C11": {"Vzz_1e21_V_per_m2": 2.91, "asymmetry": 0.15}, "C12": {"Vzz_1e21_V_per_m2": 3.08, "asymmetry": 0.1}, "C13": {"Vzz_1e21_V_per_m2": 2.88, "asymmetry": 0.18}, "C14": {"Vzz_1e21_V_per_m2": 2.71, "asymmetry": 0.15}, "C15": {"Vzz_1e21_V_per_m2": 2.85, "asymmetry": 0.1}, "C16": {"Vzz_1e21_V_per_m2": 3.08, "asymmetry": 0.1}, "C17": {"Vzz_1e21_V_per_m2": 3.21, "asymmetry": 0.15}, "C18": {"Vzz_1e21_V_per_m2": -2.5, "asymmetry": 0.46}, "C19": {"Vzz_1e21_V_per_m2": 2.96, "asymmetry": 0.14}, "H1": {"Vzz_1e21_V_per_m2": 2.84, "asymmetry": 0.06, "isotope": "2H", "quadrupole_coupling_size_MHz": 0.197, "highest_NQR_line_MHz": 0.15}, "H2": {"Vzz_1e21_V_per_m2": 2.83, "asymmetry": 0.05, "isotope": "2H", "quadrupole_coupling_size_MHz": 0.195, "highest_NQR_line_MHz": 0.149}, "H3": {"Vzz_1e21_V_per_m2": 2.91, "asymmetry": 0.06, "isotope": "2H", "quadrupole_coupling_size_MHz": 0.201, "highest_NQR_line_MHz": 0.154}, "H4": {"Vzz_1e21_V_per_m2": 2.88, "asymmetry": 0.05, "isotope": "2H", "quadrupole_coupling_size_MHz": 0.199, "highest_NQR_line_MHz": 0.152}, "H5": {"Vzz_1e21_V_per_m2": 2.85, "asymmetry": 0.05, "isotope": "2H", "quadrupole_coupling_size_MHz": 0.197, "highest_NQR_line_MHz": 0.151}, "H6": {"Vzz_1e21_V_per_m2": 2.87, "asymmetry": 0.06, "isotope": "2H", "quadrupole_coupling_size_MHz": 0.198, "highest_NQR_line_MHz": 0.152}, "H7": {"Vzz_1e21_V_per_m2": 2.86, "asymmetry": 0.05, "isotope": "2H", "quadrupole_coupling_size_MHz": 0.198, "highest_NQR_line_MHz": 0.151}, "H8": {"Vzz_1e21_V_per_m2": 2.81, "asymmetry": 0.07, "isotope": "2H", "quadrupole_coupling_size_MHz": 0.194, "highest_NQR_line_MHz": 0.149}, "H9": {"Vzz_1e21_V_per_m2": 2.92, "asymmetry": 0.05, "isotope": "2H", "quadrupole_coupling_size_MHz": 0.201, "highest_NQR_line_MHz": 0.154}, "H10": {"Vzz_1e21_V_per_m2": 3.5, "asymmetry": 0.16, "isotope": "2H", "quadrupole_coupling_size_MHz": 0.242, "highest_NQR_line_MHz": 0.191}, "H11": {"Vzz_1e21_V_per_m2": 2.81, "asymmetry": 0.06, "isotope": "2H", "quadrupole_coupling_size_MHz": 0.194, "highest_NQR_line_MHz": 0.149}, "H12": {"Vzz_1e21_V_per_m2": 2.87, "asymmetry": 0.06, "isotope": "2H", "quadrupole_coupling_size_MHz": 0.199, "highest_NQR_line_MHz": 0.152}, "H13": {"Vzz_1e21_V_per_m2": 2.89, "asymmetry": 0.06, "isotope": "2H", "quadrupole_coupling_size_MHz": 0.2, "highest_NQR_line_MHz": 0.153}, "H14": {"Vzz_1e21_V_per_m2": 2.88, "asymmetry": 0.07, "isotope": "2H", "quadrupole_coupling_size_MHz": 0.199, "highest_NQR_line_MHz": 0.152}, "H15": {"Vzz_1e21_V_per_m2": 2.87, "asymmetry": 0.06, "isotope": "2H", "quadrupole_coupling_size_MHz": 0.198, "highest_NQR_line_MHz": 0.152}, "O": {"Vzz_1e21_V_per_m2": -17.3, "asymmetry": 0.9, "isotope": "17O", "quadrupole_coupling_size_MHz": 10.7, "highest_NQR_line_MHz": 2.88}, "N": {"Vzz_1e21_V_per_m2": -9.96, "asymmetry": 0.3, "Vzz_axis": "at 61° to its shortest bond (to N)", "isotope": "14N", "quadrupole_coupling_size_MHz": 4.92, "highest_NQR_line_MHz": 4.06}}}, "structure": {"cell": {"a": 5.846, "b": 8.529, "c": 14.434, "alpha": 88.5, "beta": 84.79, "gamma": 70.54}, "sites": [["C", "2i", 0.0078, 0.3944, 0.173], ["C", "2i", 0.0651, 0.6864, 0.9777], ["C", "2i", 0.0493, 0.2422, 0.3708], ["C", "2i", 0.0936, 0.5138, 0.7348], ["C", "2i", 0.0593, 0.3994, 0.3444], ["C", "2i", 0.1119, 0.3313, 0.7482], ["C", "2i", 0.1595, -0.0025, 0.7841], ["C", "2i", 0.0662, 0.8786, 0.2003], ["C", "2i", 0.09, 0.7132, 0.2184], ["C", "2i", 0.1519, 0.6041, 0.8935], ["C", "2i", 0.1739, 0.1564, 0.4439], ["C", "2i", 0.1827, 0.23, 0.0026], ["C", "2i", 0.197, 0.4685, 0.3925], ["C", "2i", 0.2564, 0.3134, 0.1524], ["C", "2i", 0.3359, 0.206, 0.7318], ["C", "2i", 0.3595, 0.0404, 0.7489], ["C", "2i", 0.3106, 0.2259, 0.4927], ["C", "2i", 0.3246, 0.381, 0.466], ["C", "2i", 0.3434, 0.2311, 0.0677], ["H", "2i", 0.0613, 0.811, 0.6657], ["H", "2i", 0.1787, 0.8692, 0.8005], ["H", "2i", 0.1912, 0.6839, 0.0287], ["H", "2i", 0.1644, 0.0348, 0.463], ["H", "2i", 0.2012, 0.5922, 0.3764], ["H", "2i", 0.2495, 0.166, 0.9365], ["H", "2i", 0.2231, 0.9109, 0.1723], ["H", "2i", 0.2667, 0.6179, 0.205], ["H", "2i", 0.345, 0.5391, 0.8787], ["H", "2i", 0.3887, 0.4831, 0.652], ["H", "2i", 0.3833, 0.3138, 0.2027], ["H", "2i", 0.4059, 0.1625, 0.5509], ["H", "2i", 0.4953, 0.2377, 0.707], ["H", "2i", 0.5363, 0.9456, 0.736], ["H", "2i", 0.4628, 0.8331, 0.9468], ["O", "2i", 0.3303, 0.5265, 0.715], ["N", "2i", 0.4633, 0.4447, 0.5194]], "relaxed_in": "r²SCAN+rVV10", "starting_structure": "a measured one from the Crystallography Open Database"}, "ground_state": {"method": "r²SCAN+rVV10", "program": "dft", "energy_above_hull_meV_per_atom": 205, "magnetic_order": "none"}, "notes_on_the_results": {"notes": ["By Löwdin's projections, N's p orbital along the axis of Vzz holds 1.53 electrons, and the two across it 1.07 each on average. These counts move charge from anions to cations, so they compare only between sites with like neighbours, and to about 0.03 electron. In our tests such counts followed large changes of a gradient, but not always those of about 10%.", "Where the asymmetry is near 1, Vzz's sign and axis say little."]}, "run_times": {"this_property": ["r²SCAN+rVV10 single point with electric field gradients (72 atoms, 80 k-points): 17 s on 16 vCPUs (AMD EPYC).", "r²SCAN+rVV10 single point (72 atoms, 80 k-points): 57 s on 16 vCPUs (Intel Xeon).", "Together these used 20 vCPU-minutes."]}}